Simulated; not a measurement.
{"property": "capture of carriers at a defect's level", "host": "wurtzite AlN", "formula": "AlN", "space_group": "P6_3mc", "defect": "Li on a site of Al", "symbol": "Li_Al", "level": "(-1/-2)", "series": ["Capture at the levels of Li_Al in wurtzite AlN", "Capture at the (-1/-2) level of Li_Al in wurtzite AlN, alone and with a neighbouring defect", "Capture at the (-1/-2) level of defects on a site of Al in wurtzite AlN", "Capture at the (-1/-2) level of Li on a cation's site, in several hosts"], "method": "Every value is calculated by DFT, and not measured, in our plane-wave PAW DFT code. Each is under its method's name: the screened hybrid HSE06; DD-r²SCAN, which is r²SCAN with a share of 1/ε∞ = 0.236 of unscreened exact exchange; the middle-range hybrid HISS; or plain r²SCAN, whose gap is too narrow. The cell has 160 sites, on r²SCAN's lattice, with one mean-value k-point and smooth cutoffs centred on 480 eV (HSE06 and HISS) and 510 eV (DD-r²SCAN and r²SCAN). Each charge's start came from a search of many sites, shapes and spins in r²SCAN and HSE06, on an earlier build. HSE06 relaxed those starts. To find two states that a downhill path joins, one charge's structure is then given the other charge and relaxed. Each method relaxed both states at those spins, and followed each along the line through the minima, with closed shells kept unpolarised. Lower electronic states were searched for at both minima's structures, and not at the other points. The points take a looser SCF tolerance than the default, which moved a test's energy by under 0.2 meV. Where the carrier leaves its orbital on the defect, the difference of the two curves is extended as a straight line. Levels have Kumagai and Oba's correction (Phys. Rev. B 89, 195205), and count from that method's own band edges. The ions beyond the cell are added, as a second vibration that a point charge displaces, to the relaxation energies, Huang–Rhys factors, light, barriers and cross-sections. Cross-sections follow Alkauskas, Yan and Van de Walle (Phys. Rev. B 90, 075202), on each method's anharmonic curves. All take HSE06's electron–phonon coupling with the bands within 26 meV of the edge, uncorrected for the cell's charge, and a point charge's Sommerfeld factor at HSE06's harmonic mean mass. That analysis is by our own code. There is no spin–orbit coupling, dispersion term, vibrational entropy or narrowing of the gap by vibrations.", "lab_check": {"result": "This kind missed most of the marks that were set before it was compared with measurements. Only its levels passed. The figures are HSE06's, mostly for Si, Ge and GaN, and no gate oxide or silicon nitride was checked.", "levels": "Passed in HSE06 and DD-r²SCAN, and missed in the other two. 55 of 57 were found, and missed by 0.13 eV on average (10% of the gap), and by up to 0.67. DD-r²SCAN's missed by 0.13, HISS's by 0.18 and r²SCAN's by 0.28. Differences within a host missed by 0.14 eV, which is 90% of their mean size, though those over 0.2 eV had the right sign in 93% of pairs. The only three in oxides (Ga₂O₃ and ZnO) were all about 0.4 eV too shallow (34 to 71% of their depth). HSE06's gaps of GaN and AlN are 8% too narrow, and the other hybrids' 5 to 16% too wide. Oxides' gaps may be further off.", "relaxation_energies": "Missed. 20 were too large by 0.17 eV on average (53% of the measured mean), as an offset and not a factor, and the other hybrids' were larger still. In GaN about 0.07 eV of that comes from how the measured ones are defined. Changes within a host were good to 28%, and those over 0.1 eV had the right sign in 96% of pairs. Ten phonon energies were 37% too low, largely as they leave out the ions beyond the cell.", "light": "Missed. All 16 energies were too low, by 0.45 eV on average (17%; DD-r²SCAN's missed by 12% and HISS's by 11%) and by up to 1.3 in ZnO, though changes over 0.2 eV within a host all had the right sign. Ten widths in GaN were within 11% on average, but their order was unreliable.", "cross_sections": "Missed badly. 30 of 44 got a value. The 16 that release under three times their relaxation energy were off by a median factor of 10, and by up to 10⁵. The other 14 were off by a median factor of about 6,000, and by up to 10¹⁰ or more, nearly all too low, as were all 7 at attractive centres.", "barriers": "Missed. The cross-sections' own had a value for only 11, which missed by 0.02 eV on average, or as much as their size. Of the 16 classical barriers on the curves, 8 were under 0.1 eV, and the rest were 0.12 to 2.3 eV. So a high barrier or a small cross-section here doesn't show that the real capture is slow."}, "known_error": "A random sample, of 69 levels of 25 defects, was repeated in HSE06 in a cell about twice as large, at one k-point. In gaps over 2 eV the levels moved by 0.3% of the gap on average, the relaxation energies by 1.5% of their mean and the barriers by 5% of theirs. In narrower gaps those were 1.3%, 7% and 27%, the last mostly in a few cases. Cross-sections typically moved under twofold, but at worst by over 10⁵ (in Ge). By the later, fuller set of those repeats, about one in nine distances between the minima, and one in seven Huang–Rhys factors, moved by 10% or more. Searching 26 crossings in all coordinates changed their barriers by about 20% of their mean, and lowered 5 by over 0.1 eV. In a small cell, VASP's HSE06 repeated 172 sums of the two relaxation energies to 0.3% of their mean in the wider gaps, and to 0.5% in the narrower. In one more it ended in another electronic state, and was 55% higher. A barrier that rests on an extended curve is rough. Searching 61 defects again, with three times the random moves, found a lower state at 7 of their 183 stable charges (4%).", "definitions": "Q is the mass-weighted distance along the straight line from the higher charge's minimum (x = 0) to the lower's (x = 1). A charge's relaxation energy is its energy at the other's structure above its own minimum. Its phonon energy is from the cell's curvature along Q about that minimum, and its Huang–Rhys factor counts the phonons in its relaxation. A barrier on the curves is the least classical energy at which the two states meet, with the carrier at its band's edge. Tunnelling or a crossing off the line can make a real activation energy far lower, and a repulsive centre's field adds to it. Marcus's is (released − λ)²/4λ, for the mean relaxation energy λ, where the two are within twofold. A capture is inverted if it releases more than the final charge's relaxation energy. Light's energies are vertical ones, between the level and that band's edge. They're given where they lie in the gap and both charges keep the carrier on the defect, and don't show that it glows. A width is at half height, for a Gaussian. It takes one vibration along the line for all those in the cell, and so is narrower than they would give wherever soft and stiff ones both take part. A cross-section is for direct capture by many phonons alone, into one final structure, and is the coefficient over √(3kT/m), with the density-of-states mass. It leaves out capture through excited or hydrogen-like states, other vibrations, Auger capture and light, so a real one can be far larger. The carrier is taken to be in its band, though many oxides trap holes by themselves. A host's atom between the sites, with an empty site beside it, has sometimes just swung aside by about 1 Å, with its bonds whole. A small v is a vacancy.", "band_gap_eV": {"HSE06": 5.59, "DD-r²SCAN": 6.65, "HISS": 6.62, "r²SCAN": 4.91}, "level_above_valence_band_eV": {"HSE06": 1.8, "DD-r²SCAN": 2.34, "HISS": 2.27, "r²SCAN": 1.34}, "distance_between_the_minima_u½Å": {"HSE06": 1.16, "DD-r²SCAN": 1.2, "HISS": 1.24, "r²SCAN": 1.01}, "longest_move_of_an_atom_Å": {"HSE06": 0.25, "DD-r²SCAN": 0.26, "HISS": 0.27, "r²SCAN": 0.22}, "part_of_each_relaxation_energy_from_ions_beyond_the_cell_eV": 0.2, "states": [{"charge": -1, "net_spin_μB": 1, "structure_in_HSE06": "One Li lies on a 4-fold site of Al, with 4 N at 1.95 to 2.38 Å.", "relaxation_energy_eV": {"HSE06": 0.73, "DD-r²SCAN": 0.85, "HISS": 0.94, "r²SCAN": 0.51}, "phonon_energy_meV": {"HSE06": 59, "DD-r²SCAN": 62, "HISS": 63, "r²SCAN": 55}, "Huang_Rhys_factor": {"HSE06": 11.0, "DD-r²SCAN": 12.0, "HISS": 14.0, "r²SCAN": 7.4}}, {"charge": -2, "net_spin_μB": 0, "structure_in_HSE06": "One Li lies on a 4-fold site of Al, with 4 N at 2.02 to 2.06 Å.", "relaxation_energy_eV": {"HSE06": 0.89, "DD-r²SCAN": 0.97, "HISS": 1.03, "r²SCAN": 0.73}, "phonon_energy_meV": {"HSE06": 69, "DD-r²SCAN": 70, "HISS": 70, "r²SCAN": 69}, "Huang_Rhys_factor": {"HSE06": 12.0, "DD-r²SCAN": 13.0, "HISS": 13.0, "r²SCAN": 9.4}}], "electron_capture": {"reaction": "Li_Al(-1) + e⁻ → Li_Al(-2)", "centre": "repulsive", "energy_released_eV": {"HSE06": 3.8, "DD-r²SCAN": 4.31, "HISS": 4.35, "r²SCAN": 3.56}, "barrier_on_the_curves_eV": {"DD-r²SCAN": "over 2.5", "HISS": "over 2.5"}, "Marcus's_barrier_eV": {"HSE06": "over 2.5", "DD-r²SCAN": "over 2.5", "HISS": "over 2.5", "r²SCAN": "over 2.5"}, "emitted_light_eV": {"HSE06": 2.91, "DD-r²SCAN": 3.34, "HISS": 3.32, "r²SCAN": 2.84}, "its_width_at_0_K_eV": {"HSE06": 0.62, "DD-r²SCAN": 0.64, "HISS": 0.65, "r²SCAN": 0.58}, "absorbed_light_that_frees_the_carrier_eV": {"HSE06": 4.53, "DD-r²SCAN": 5.16, "HISS": 5.29, "r²SCAN": 4.07}, "doubts_on_the_cross_section": "In HSE06 the capture releases over three times its relaxation energy, where one vibration gives far too little, and other routes usually take over.", "direct_multiphonon_cross_section_at_300_K_cm²": {"HSE06": "under 1e-24", "DD-r²SCAN": "under 1e-24", "HISS": "under 1e-24", "r²SCAN": "under 1e-24"}, "in_HSE06": {"coupling_eV_per_u½Å": 0.0081, "coupling_taken_at": "Li_Al(-2)", "Sommerfeld_factor_at_300_K": 0.0077}}, "hole_capture": {"reaction": "Li_Al(-2) + h⁺ → Li_Al(-1)", "centre": "attractive", "energy_released_eV": {"HSE06": 1.8, "DD-r²SCAN": 2.34, "HISS": 2.27, "r²SCAN": 1.34}, "barrier_rests_on_an_extended_curve_in": "HSE06, DD-r²SCAN, HISS and r²SCAN", "barrier_on_the_curves_eV": {"r²SCAN": "0.4 to 0.6, by where the extension begins"}, "Marcus's_barrier_eV": {"HSE06": 0.3, "DD-r²SCAN": 0.56, "HISS": 0.42, "r²SCAN": 0.21}, "emitted_light_eV": {"HSE06": 1.07, "DD-r²SCAN": 1.49, "HISS": 1.32, "r²SCAN": 0.83}, "its_width_at_0_K_eV": {"HSE06": 0.48, "DD-r²SCAN": 0.56, "HISS": 0.6, "r²SCAN": 0.4}, "absorbed_light_that_frees_the_carrier_eV": {"HSE06": 2.69, "DD-r²SCAN": 3.31, "HISS": 3.29, "r²SCAN": 2.07}, "doubts_on_the_cross_section": "An attractive centre often captures much faster through its hydrogen-like states.", "direct_multiphonon_cross_section_at_300_K_cm²": {"HSE06": 1.5e-15, "DD-r²SCAN": 4.8e-17, "HISS": 9.2e-16}, "its_range_among_the_hybrids_in_decades": 1.5, "in_HSE06": {"coupling_eV_per_u½Å": 0.17, "coupling_taken_at": "Li_Al(-1)", "Sommerfeld_factor_at_300_K": 32.0, "coefficient_at_300_K_cm³_per_s": 1.4e-08, "cross_section_cm²": {"150 K": 2.3e-15, "450 K": 1.8e-15}, "its_activation_energy_near_300_K_eV": 0.0}}, "agreement_between_methods": {"the_level_lies": {"in the gap's lower half": "HSE06, DD-r²SCAN, HISS and r²SCAN"}, "the_lower_barrier_on_the_curves_is": {"the hole's": "HSE06, DD-r²SCAN and HISS"}, "the_electron's_capture_is": {"inverted": "HSE06, DD-r²SCAN, HISS and r²SCAN"}, "the_hole's_capture_is": {"inverted": "HSE06, DD-r²SCAN, HISS and r²SCAN"}, "range_of_λ_among_the_hybrids_as_percent_of_its_mean": 19}, "atoms_in_HSE06": {"orbital_that_takes_the_carrier": "By Löwdin's projections at x = 0.5 and one k-point, which can make like atoms differ, it has 61% on N4 (mostly p), and 4% on the half of the atoms that is furthest from the defect.", "bonds_and_near_distances_that_change_most_Å_from_-1_to_-2": ["N4–Li1 2.376 → 2.064", "N1–Li1 1.949 → 2.023", "N2–Li1 1.949 → 2.024", "N3–Li1 1.953 → 2.027", "N4–Al2 1.886 → 1.817", "Al1–N4 1.885 → 1.817"], "columns": "atom | place at x = 0, in Å from the defect's middle | move to x = 1, in Å | moments at x = 0 and 1, in μB | Bader charges likewise", "nearest_atoms": ["Li1 | 0.00 0.00 0.00 | 0.00 0.00 0.25 | 0.01 0.00 | 0.87 0.87", "N1 | -1.66 -0.96 -0.36 | -0.01 0.00 -0.02 | 0.03 0.00 | -2.43 -2.44", "N2 | 1.66 -0.96 -0.36 | 0.01 0.00 -0.02 | 0.03 0.00 | -2.43 -2.44", "N3 | 0.00 1.92 -0.36 | 0.00 0.01 -0.02 | 0.03 0.00 | -2.43 -2.44", "N4 | 0.00 0.00 2.38 | 0.00 0.00 -0.06 | 0.65 0.00 | -1.84 -2.45", "Al1 | 1.61 -0.93 2.71 | -0.07 0.04 0.00 | 0.02 0.00 | 2.48 2.48", "Al2 | 0.00 1.85 2.71 | 0.00 -0.08 0.00 | 0.02 0.00 | 2.48 2.48"]}, "curves_in_HSE06": {"columns": "x | Q in u½Å | the cell's energy in eV above its own minimum, of Li_Al(-1) | of Li_Al(-2). Brackets mark a point that the curve leaves out, as one charge's electrons are changing their state there or before it, and a dash one that wasn't obtained.", "points": ["-2.20 | -2.55 | 2.597 | 6.003", "-1.60 | -1.86 | 1.394 | 4.126", "-1.04 | -1.21 | 0.596 | 2.641", "-0.50 | -0.58 | 0.140 | 1.490", "0.00 | 0.00 | 0.000 | 0.690", "0.25 | 0.29 | 0.034 | 0.397", "0.50 | 0.58 | 0.138 | 0.181", "0.75 | 0.87 | 0.306 | 0.046", "1.00 | 1.16 | 0.528 | 0.000", "1.44 | 1.67 | (0.766) | 0.153", "1.86 | 2.16 | – | 0.623", "2.26 | 2.62 | – | 1.432", "2.64 | 3.07 | – | 2.646"]}, "host_crystal": {"primitive_cell_Å": ["3.1071 0.0000 0.0000", "-1.5536 2.6908 0.0000", "0.0000 0.0000 4.9789"], "supercell_matrix": [[-4, 0, 0], [1, -2, 2], [2, 5, 0]], "nearest_image_Å": 12.4, "means_over_directions_in_r²SCAN": {"optical_permittivity": 4.24, "static_permittivity": 8.23, "mean_longitudinal_optical_phonon_meV": 113}, "masses_of_one_band_and_valley_in_HSE06": {"electron": {"density_of_states": 0.3, "harmonic_mean": 0.3}, "hole": {"density_of_states": 1.6, "harmonic_mean": 0.64}}}, "run_times": ["HSE06 relaxation and search for lower electronic states in our DFT code, 3 runs (160 atoms): 16 to 22 s each on one H100.", "HSE06 in our DFT code: both charges' relaxations, the points of both curves, and the searches for lower electronic states (160 atoms): 119 s on one H100.", "HSE06 relaxation of the perfect supercell, and band edges in the primitive cell, in our DFT code (160 atoms): 16 s on one H200.", "HSE06 electron–phonon couplings with the band edges in our DFT code (160 atoms): 84 s on one H100.", "DD-r²SCAN in our DFT code: both charges' relaxations, the points of both curves, and the searches for lower electronic states (160 atoms): 151 s on one H100.", "DD-r²SCAN relaxation of the perfect supercell, and band edges in the primitive cell, in our DFT code (160 atoms): 17 s on one H200.", "HISS in our DFT code: both charges' relaxations, the points of both curves, and the searches for lower electronic states (160 atoms): 159 s on one H100.", "HISS relaxation of the perfect supercell, and band edges in the primitive cell, in our DFT code (160 atoms): 34 s on one H200.", "r²SCAN in our DFT code: both charges' relaxations, the points of both curves, and the searches for lower electronic states (160 atoms): 409 s on 32 vCPUs (AMD EPYC 9755).", "r²SCAN relaxation of the perfect supercell, and band edges in the primitive cell, in our DFT code (160 atoms): 12 s on one H200."]}